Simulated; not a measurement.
{"fragment": "F2", "formula": "F2", "face": "NiSi(010)", "about": "Part of a network of reactions for the thermal atomic layer deposition of NiSi on itself. The slab was cut from the crystal at rev-vdW-DF2's lattice (a = 5.156, b = 3.364, c = 5.600 Å), and is 6.7 Å thick, with its lowest 40% of atoms held and Ni and Si outermost. In rev-vdW-DF2 its surface energy is 16% above that of the lowest face that was tried, (111), at chemical potentials midway between those of the film's equilibria with its two neighbouring solids. In rev-vdW-DF2's tests of this slab with Cl, CO and an adatom, a finer k-mesh than the energies' moved an energy of adsorption by up to 0.01 eV (0.9%), a wider cell (where the site was the same) by 0.05 eV (3.9%), and more held layers by 0.03 eV (2.3%), where the percentages are of those energies' mean size. Large adsorbates in the wide cell also shift the top atoms sideways, by up to 0.5 Å, which those tests don't cover. ", "method": "Plane-wave PAW DFT. rev-vdW-DF2 made the structures and vibrations, from starts that learned potentials proposed, and r²SCAN+rVV10, optB88-vdW and RPBE are single points on those structures. optB88-vdW is close kin to rev-vdW-DF2, so their agreement shows little, and RPBE has no dispersion, so it binds large fragments too weakly. A star marks what is adsorbed. Each fragment is alone in its cell on a clean face, where a film that grows is crowded and rough. Energies are electronic, with no zero-point energy unless they say so. The slab is Ni40Si40, with its lowest 32 atoms held, in a cell of 1.16 nm² by 22.5 Å, with a dipole correction. Its k-mesh is 2×2 shifted for structures and 3×3 shifted for energies, which are extrapolated from a Gaussian smearing of 0.2 eV. Each energy had a search for lower electronic states. rev-vdW-DF2's also tested for a magnet, and the other methods have spin only where it found one. Free molecules and solids were relaxed in rev-vdW-DF2 too, in cells and meshes of their own, and each method has one cutoff for them and the slab. Atoms count as bonded within 1.22 times the sum of their covalent radii plus 0.1 Å, and hollows of different stacking aren't told apart. Wavenumbers are with the slab held still, so by the reduced mass the stretch of a bond to one of its atoms is too low, by up to about half where that atom is much the lighter.", "search": "The learned potential PET-MAD relaxed 40 starts, which were made by docking it at random sites. Another learned potential relaxed 48 more starts. DFT relaxed 2 of the proposed structures.", "known_errors": ["Against 9 binding energies of H, O and small molecules on Ru, Rh and Ir, derived from measurements, the mean absolute error was 0.33 eV (29% of the mean size) in rev-vdW-DF2, 0.49 (43%) in r²SCAN+rVV10, 0.33 (29%) in optB88-vdW and 0.29 (25%) in RPBE. In rev-vdW-DF2, all of them were too strong. RPBE's error is mostly that of NH₃ and two alkanes, which it binds too weakly or not at all. In rev-vdW-DF2, 7 differences between them of over 0.2 eV (0.61 on average) were 25% off, and 100% had the right sign. So rev-vdW-DF2 missed our pass mark (0.2 eV and 25%, with differences under 50% off and 85% right in sign). Trends between faces are barely tested. No measured case had a halogen, a precursor or a large ligand, or was on Mo or a compound.", "A random 75 early fragments were searched again, about three times as hard and from another seed. In rev-vdW-DF2 that found a state over 0.1 eV lower (3% of a mean formation energy) in 6 of them, by at most 0.8 eV. The larger ones among them had had about 50 to 65 starts on PET-MAD, where later ones have 112."], "first_starts_that_became_something_else_on_PET-MAD": {"2 F*": 40}, "outcome": "No minimum was found in which it stays whole. In rev-vdW-DF2 the lowest of its starts relaxed to 2 F*.", "run_times": ["a search for a fragment's poses with the learned potential PET-MAD (82 atoms): 164 s on 16 vCPUs (AMD EPYC).", "relaxations with a learned potential, and not DFT (82 atoms): 9 s on one shared H100.", "rev-vdW-DF2 relaxation of a slab, 3 runs (80 to 82 atoms): 40 to 424 s each on 16 vCPUs (AMD EPYC, Intel Xeon).", "rev-vdW-DF2 single point on a slab, with a search for lower electronic states, 2 runs (80 atoms): 25 to 288 s each on 16 vCPUs (AMD EPYC, Intel Xeon).", "r²SCAN+rVV10 single point on a slab, with a search for lower electronic states (80 atoms): 243 s on 16 vCPUs (Intel Xeon).", "optB88-vdW single point on a slab, with a search for lower electronic states (80 atoms): 48 s on 16 vCPUs (Intel Xeon).", "RPBE single point on a slab, with a search for lower electronic states (80 atoms): 28 s on 16 vCPUs (AMD EPYC)."]}